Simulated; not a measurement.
{"formula": "CaInMo2O8", "space_group": "I-4", "property": "band gap", "method": {"name": "HSE06, without phonons or spin–orbit coupling", "program": "dft", "known_error": "In our one test on a magnet of a 4d or 5d metal HSE06's gap was about 2 eV wider than the measured one, and in 44 magnetic insulators of 3d metals it missed by 0.7 eV on average."}, "notes": ["Whether the gap is direct is judged in the zone of the magnetic cell, which is twice as large as the crystal's primitive cell and folds its bands.", "HSE06 with spin–orbit coupling isn't set up here for magnets.", "Spin–orbit coupling, which is left out, may change this gap.", "An atomic sphere holds only a third to three quarters of a 4d or 5d ion's spin.", "The remaining notes are on the crystal's structure and ground state.", "The gap in r²SCAN+U may be too narrow, but a U on Mo or W can also open a gap in a crystal that is really a metal.", "r²SCAN+U can choose the wrong magnetic order, or give one to a crystal that really has none.", "A U can give moments to a compound with one d electron that really has none, as it does the metal SrVO₃, and VO₂, whose ions really pair."], "caution": "Some of these results are doubtful; see the notes after them.", "structure": {"cell": {"a": 5.094, "c": 11.222}, "sites": [["Ca", "2a", 0, 0, 0], ["In", "2c", 0, 0.5, 0.25], ["Mo", "2b", 0, 0, 0.5], ["Mo", "2d", 0, 0.5, 0.75], ["O", "8g", 0.1682, 0.2413, 0.4142], ["O", "8g", 0.186, 0.7572, 0.8302]], "relaxed_in": "r²SCAN+U (U = 2.7 eV on Mo)", "starting_structure": "a calculated one from the Alexandria database"}, "values": {"band_gap_eV": 1.8, "gap_type": "direct", "least_direct_gap_eV": 1.8, "band_gap_with_spin_orbit_eV": null, "sizes_of_the_largest_moments_within_atomic_spheres_μB": {"Mo": 0.42}}, "ground_state": {"method": "r²SCAN+U", "program": "dft", "energy_above_hull_meV_per_atom": 60, "band_gap_eV": 1.56, "magnetic_order": "antiferromagnetic"}, "notes_on_the_results": {"notes": ["HSE06 can hold up moments and open a false gap in a compound of a 4d or 5d metal that is really a metal, as many ruthenates and molybdates are."]}, "run_times": {"this_property": ["HSE06 single point with band energies, 2 runs (24 atoms, 3×3×3 k-mesh, bands at 10 k-points, spin-polarised): 87 s to 1.8 min each on 16 vCPUs (AMD EPYC).", "PBEsol+U single point, 2 runs (24 atoms, 8 k-points, spin-polarised): 11 to 12 s each on 4 vCPUs (AMD EPYC).", "PBEsol+U search for the lowest filling of the orbitals (24 atoms, 8 k-points, spin-polarised, light settings): 29 s on 4 vCPUs (AMD EPYC).", "Together these used 55 vCPU-minutes."]}}